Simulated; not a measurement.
{"formula": "In3SBr7", "space_group": "P3m1", "property": "band gap", "method": {"name": "HSE06, without phonons or spin–orbit coupling, but for the values that name the coupling", "program": "dft", "known_error": "In our tests on 31 oxides and halides of Zn, Cd, Ga, In, Ge, Sn or Sb, HSE06's gap was nearly always narrower than the measured one, by 0.55 eV on average."}, "notes": ["HSE06's band edges were sought on its k-mesh, at points where the ground state's bands lie at or near their edges, and where its own levels pointed to a narrower gap. So a place that symmetry doesn't fix is usually taken from those bands, and is only rough.", "The change that spin–orbit coupling makes to the gap is from HSE06 made self-consistent with it.", "Coordinates of k are in the reciprocal axes of the conventional cell."], "values": {"band_gap_eV": 3.29, "gap_type": "indirect, but nearly direct", "valence_top_at": "near k = (0.17, 0.17, 0)", "conduction_bottom_at": "Γ", "least_direct_gap_eV": 3.32, "least_direct_gap_at": "Γ", "band_gap_with_spin_orbit_eV": 3.18, "valence_top_with_spin_orbit_at": "near k = (0.17, 0, 0)", "least_direct_gap_with_spin_orbit_eV": 3.19}, "structure": {"cell": {"a": 7.696, "c": 6.232}, "sites": [["In", "3d", 0.1576, 0.8424, 0], ["S", "1a", 0, 0, 0.2246], ["Br", "1b", "1/3", "2/3", 0.7446], ["Br", "3d", 0.4982, 0.5018, 0.2326], ["Br", "3d", 0.8343, 0.1657, 0.7361]], "relaxed_in": "r²SCAN+rVV10", "starting_structure": "a calculated one, made by putting other elements into a structure from the Materials Project or the Crystallography Open Database and relaxing it with the learned potential PET-OMat"}, "ground_state": {"method": "r²SCAN+rVV10", "program": "dft", "energy_above_hull_meV_per_atom": 12, "band_gap_eV": 2.69, "magnetic_order": "none"}, "notes_on_the_results": {"notes": ["At their nearest, the two edges' k-points lie 0.27 Å⁻¹ apart."]}, "run_times": {"this_property": ["HSE06 single point with band energies, 2 runs (11 atoms, bands at 5 k-points): 35 s (18 k-points) and 46 s (36 k-points) on 16 vCPUs (Intel Xeon).", "r²SCAN+SOC single point with band energies (11 atoms, 36 k-points, with a search for the band edges over many further k-points): 13 s on 16 vCPUs (Intel Xeon).", "HSE06+SOC single point with band energies (11 atoms, 18 k-points, bands at 2 k-points): 90 s on 16 vCPUs (AMD EPYC).", "r²SCAN single point, 2 runs (11 atoms): 16 s (36 k-points) and 21 s (150 k-points) on 4 vCPUs (Intel Xeon).", "r²SCAN single point with band energies, 4 runs (11 atoms, 36 k-points): from 15 s (bands at 11 k-points) to 23 s (bands at 40 k-points) on 4 vCPUs (Intel Xeon), summing to 69 s.", "Together these used 56 vCPU-minutes."]}}